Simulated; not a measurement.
{"formula": "Pr2WN4", "space_group": "Fddd", "property": "effective masses", "method": {"name": "r²SCAN without spin–orbit coupling or phonons, as the bare bands' conductivity masses, averaged over each edge's carriers at 300 K", "program": "Our DFT code and BoltzTraP2 26.3.1", "known_error": "We have no test with 4f electrons in the core, and in our tests against HSE06 with spin–orbit coupling, r²SCAN's mean masses were 8% off for the electrons of 12 semiconductors and 13% off for the holes of nine, which were mostly too light."}, "notes": ["A carrier's mass is the harmonic mean over directions.", "The distance to the next band is the least at one k-point, among the states within 0.1 eV of the edge.", "Real 4f levels, which are left out, can lie within the gap, and then take the place of a band edge.", "Coordinates of k are in the reciprocal axes of the conventional cell.", "The remaining notes are on the crystal's structure and ground state.", "Pr is calculated as trivalent, with its 4f electrons held in the core, so their moment and levels are left out. Its PAW file is pslibrary's, regenerated with an added f projector that was set by agreement with VASP.", "The gap in r²SCAN is typically 20 to 30% too narrow, by our tests.", "The ground state's values with spin–orbit coupling are our DFT code's without it, plus the changes that VASP finds in r²SCAN, since our DFT code can't add it with our PAW files that hold 4f electrons in the core."], "structure": {"origin_choice": 2, "cell": {"a": 6.737, "b": 10.619, "c": 13.089}, "sites": [["Pr", "16f", 0.125, 0.4349, 0.125], ["W", "8a", 0.125, 0.125, 0.125], ["N", "32h", 0.0332, 0.2617, 0.4476]], "relaxed_in": "r²SCAN", "starting_structure": "a calculated one from the Alexandria database"}, "values": {"electron_mass_mₑ": 0.36, "electron_masses_by_direction_mₑ": {"along a": 0.24, "along b": 0.44, "along c": 0.53}, "electron_density_of_states_mass_mₑ": 0.37, "effective_density_of_conduction_states_at_300_K_per_cm3": 5.7e+18, "conduction_bottom_at": "Γ", "distance_to_the_next_conduction_band_eV": 1.37, "hole_mass_mₑ": 1.4, "hole_masses_by_direction_mₑ": {"along b": 1.4, "along c": 1.4, "along a": 1.5}, "hole_density_of_states_mass_mₑ": 2.2, "effective_density_of_valence_states_at_300_K_per_cm3": 8e+19, "valence_top_at": "near k = (0, 0.76, 0)", "distance_to_the_next_valence_band_eV": 0.0}, "ground_state": {"method": "r²SCAN", "program": "our DFT code", "energy_above_hull_meV_per_atom": 26, "magnetic_order_without_4f_moments": "none"}, "notes_on_the_results": {"notes": ["The remaining notes are on the crystal's structure and ground state.", "The crystal lies 26 meV per atom above another structure of this formula, one built by analogy with a form of Pr₂CrN₄, in space group P2_1/c."]}, "run_times": {"this_property": ["Our DFT code, r²SCAN single point with band energies (14 atoms, 45 k-points, bands at 48 k-points): 13 s on 4 vCPUs (Intel Xeon).", "Our DFT code, r²SCAN single point with band energies, 5 runs (14 atoms, 45 k-points): from 8 s (bands at 80 k-points) to 35 s (bands at 320 k-points) on 16 vCPUs, summing to 87 s.", "BoltzTraP2, band interpolation and Boltzmann transport (14 atoms, 5 bands, 623 irreducible k-points): 38 s on 4 vCPUs (AMD EPYC).", "Together these used 27 vCPU-minutes."]}}